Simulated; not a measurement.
{"formula": "Sr2SeS", "space_group": "R-3m", "property": "large polarons", "method": {"name": "r²SCAN+rVV10, by Fröhlich's model and Feynman's solution of it, from the band masses, the Born charges and the vibrations at Γ, with the response to a field in r²SCAN", "program": "dft", "known_error": "In our tests on six simple semiconductors and halides, the electrons' coupling lay within 20% of the value that follows from measurements in five (listed by Devreese, arXiv:cond-mat/0004497) and was half of it in CuCl (whose measured phonon we took from memory), and holes, edges of d or f bands and compounds of Pb, Bi or Po weren't tested."}, "notes": ["Spin–orbit coupling is left out. Where an edge is made of the levels of Se, other than s levels, it can change that carrier's mass severalfold, and the other values change with the mass.", "Masses are in electron masses, at the polar phonons' energy from each band edge, and α is the Fröhlich coupling. The model leaves out short-range forces, which can trap a carrier whatever its α.", "Here k is in the reciprocal vectors of the cell that is given.", "The remaining notes are on the crystal's structure and ground state.", "The gap in r²SCAN+rVV10 is typically 20 to 30% too narrow, by our tests."], "structure": {"cell": {"a": 4.332, "c": 21.243}, "sites": [["Sr", "6c", 0, 0, 0.2473], ["Se", "3a", 0, 0, 0], ["S", "3b", 0, 0, 0.5]], "relaxed_in": "r²SCAN+rVV10", "starting_structure": "a calculated one from the Materials Project"}, "values": {"electron_frohlich_coupling": 1.73, "electron_polaron_binding_meV": 54, "electron_polaron_mass_m_e": 0.58, "hole_frohlich_coupling": 2.2, "hole_polaron_binding_meV": 70, "hole_polaron_mass_m_e": 1.2, "mean_longitudinal_polar_phonon_meV": 31}, "ground_state": {"method": "r²SCAN+rVV10", "program": "dft", "energy_above_hull_meV_per_atom": 6, "magnetic_order": "none"}, "notes_on_the_results": {"notes": ["ε∞ is 4.52 and ε₀ is 10.2, and 1/ε∞ − 1/ε₀, as a mean over directions, is 0.123. The longitudinal polar modes that screen most lie between 25 and 33 meV.", "Electrons, at the zone-boundary point k = (0, 0.5, 1): the conductivity mass is 0.40, and α uses ⟨√m⟩² = 0.44. Summed over the polar modes, α is 1.73, and with a mean phonon of 31 meV the length √(ħ/2mω) is 16.8 Å. The polaron is bound by 54.3 meV, and its mass is 0.58. With the band's anisotropy, the coupling is taken to add to the polaron's mass as α = 1.93 would in a round band. By direction and band, the masses run from about 0.30 to 1.2 or more, so one mass stands for them only roughly.", "Holes, at Γ: the conductivity mass is 0.76, and α uses ⟨√m⟩² = 0.71, over 2 bands. Summed over the polar modes, α is 2.20, and with a mean phonon of 31 meV the length √(ħ/2mω) is 13.2 Å. The polaron is bound by 69.6 meV, and its mass is 1.2. The bands' mixing, which is left out, would make the polaron heavier. By direction and band, the masses run from about 0.25 to 1.4 or more, so one mass stands for them only roughly."]}, "run_times": {"this_property": ["r²SCAN+rVV10 finite-difference Γ-point phonons with their ground state (4 atoms, 108 k-points): 15 s on 4 vCPUs (AMD EPYC).", "r²SCAN DFPT permittivity and Born charges with their ground state (4 atoms, 108 k-points, further k-points of its own for the field's response): 9 s on 4 vCPUs (Intel Xeon 6975P-C).", "r²SCAN+rVV10 single point with band energies, 2 runs (4 atoms, 108 k-points): 8 s (bands at 98 k-points) and 8 s (bands at 56 k-points) on 4 vCPUs (Intel Xeon).", "Together these used 2.7 vCPU-minutes."]}}